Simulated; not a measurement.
{"formula": "YMn2Al5", "space_group": "I4/mmm", "property": "magnetic ground state among collinear orders", "method": {"name": "r²SCAN", "program": "dft", "known_error": "On metals of V to Ni other than oxides and halides in our tests, it told rightly whether a magnet has a net moment or is an antiferromagnet in 82 of 96, made strong magnets' net moments 14% too large on average, and gave moments to 13 of 22 that have no magnetic order. Its competing phases and elements may have used any of our builds. Put on one zero, their energies agreed within 0.13 meV per atom in nine of ten, but about one magnetic run in fifty ended in another state."}, "notes": ["The moments are spins alone, and a site's is that within a sphere whose radius is about 0.4 of its atom's shortest bond.", "A label such as Al2 counts that element's sites, in the structure's order.", "Plain r²SCAN's moments in the antiferromagnetic metals that we tested were about right where the measured ones are large, but 1 to 2 μB too high where those are about 2 μB or less. Plain r²SCAN also gives moments, small or large, to many metals that have no magnetic order."], "caution": "Some of these results are doubtful; see the notes after them.", "values": {"magnetic_order": "antiferromagnetic", "kind_of_order_is_decided_in_this_method": true, "net_moment_μB_per_formula_unit": 0.0, "site_moments_μB": {"Mn": [3.24, -3.24], "Al2": [0.07, -0.07]}, "list_of_orders": [{"order": "the ground state's order (spins opposed in none of the Mn–Mn pairs at 2.91 Å, none at 4.10 Å and all at 7.69 Å)", "energy_meV_per_magnetic_atom": -11.4}, {"order": "parallel spins", "energy_meV_per_magnetic_atom": 0}, {"order": "spins opposed in 1/4 of the Mn–Mn pairs at 2.91 Å, half at 4.10 Å and none at 7.69 Å", "energy_meV_per_magnetic_atom": 60}, {"order": "spins opposed in half of the Mn–Mn pairs at 2.91 Å, half at 4.10 Å and all at 7.69 Å", "energy_meV_per_magnetic_atom": 107}, {"order": "spins opposed in all of the Mn–Mn pairs at 2.91 Å, none at 4.10 Å and all at 7.69 Å", "energy_meV_per_magnetic_atom": 204}]}, "structure": {"cell": {"a": 4.086, "c": 15.908}, "sites": [["Y", "2a", 0, 0, 0], ["Mn", "4e", 0, 0, 0.242], ["Al", "2b", 0, 0, 0.5], ["Al", "8g", 0, 0.5, 0.1417]], "relaxed_in": "r²SCAN", "starting_structure": "a calculated one from the Alexandria database"}, "ground_state": {"method": "r²SCAN", "program": "dft", "energy_above_hull_meV_per_atom": 59}, "notes_on_the_results": {"notes": ["By their coarse meshes of k-points, the list's energies can be several meV off.", "Spins are parallel out to 6.47 Å, and opposed in all of the Mn–Mn pairs at 7.70 Å and in none at 8.17 Å. The spins form alternating (001) layers, 8.0 Å apart.", "This is the lowest state found from nine collinear starts. The list's distances and energies, per Mn, are from rougher runs with fewer k-points, on the structure relaxed from parallel spins. With the two compared states relaxed and with the full k-points, this state lies 11.5 meV per Mn below parallel spins. The list leaves out further states, from +113 up."]}}